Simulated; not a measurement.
{"formula": "C6H18MgN4O12S2", "space_group": "P-1", "property": "Bader charges", "method": {"name": "r²SCAN+rVV10, with Bader's analysis of the density", "program": "our DFT code", "known_error": "In our tests on over 100 crystals, our DFT code's and VASP's mean charges of an element differed by 0.01 e in the median, and by about 0.3 e at most, in perchlorates, where our DFT code's match a calculation with all the electrons."}, "notes": ["Sites are numbered by element in the order of the structure's list, and are given only where an element's atoms differ by 0.05 e or more.", "A Bader charge is not an oxidation state: in a salt it's usually smaller, and in an alloy it also counts how the atoms share the space.", "Our own script averages the atoms' charges, and gives any maximum of the density on a bond between two like atoms of a non-metal or metalloid to those atoms.", "The remaining notes are on the crystal's structure and ground state.", "In a crystal of molecules, the gap in r²SCAN+rVV10 was typically 35 to 45% narrower than by G₀W₀ in our tests."], "values": {"mean_charges_e": {"N": -0.8, "H": 0.51, "Mg": 1.78, "C": 0.28, "O": -1.36, "S": 3.42}, "charges_of_unlike_sites_e": {"N1": -0.86, "N2": -0.75, "H1": 0.63, "H2": 0.64, "H3": 0.64, "H4": 0.64, "H5": 0.52, "H6": 0.64, "H7": 0.63, "H8": 0.17, "H9": 0.12, "C1": 0.48, "C2": -0.2, "C3": 0.55, "O1": -1.29, "O2": -1.3, "O3": -1.41, "O4": -1.42, "O5": -1.31, "O6": -1.41}, "mean_basin_volumes_Å3": {"N": 12.8, "H": 2.9, "Mg": 4.6, "C": 10.4, "O": 18.3, "S": 5.2}}, "structure": {"cell": {"a": 6.934, "b": 7.622, "c": 8.419, "alpha": 73.9, "beta": 74.73, "gamma": 75.29}, "sites": [["N", "2i", 0.2762, 0.5583, 0.6411], ["N", "2i", 0.3397, 0.4111, 0.7596], ["H", "2i", -0.0032, 0.6961, 0.9101], ["H", "2i", 0.0044, 0.8538, 0.3343], ["H", "2i", 0.1178, 0.6195, 0.0529], ["H", "2i", 0.1838, 0.9651, 0.2583], ["H", "2i", 0.1507, 0.5635, 0.5976], ["H", "2i", 0.2931, 0.1877, 0.8388], ["H", "2i", 0.4031, 0.9841, 0.8268], ["H", "2i", 0.3596, 0.8176, 0.5052], ["H", "2i", 0.4172, 0.6509, 0.1175], ["Mg", "1a", 0, 0, 0], ["C", "2i", 0.3899, 0.6888, 0.597], ["C", "2i", 0.4599, 0.3791, 0.3084], ["C", "2i", 0.4986, 0.5525, 0.2086], ["O", "2i", 0.0821, 0.7308, 0.9675], ["O", "2i", 0.0895, 0.9092, 0.2295], ["O", "2i", 0.1124, 0.2953, 0.4795], ["O", "2i", 0.1709, 0.3819, 0.1732], ["O", "2i", 0.2838, 0.055, 0.8875], ["O", "2i", 0.3443, 0.0813, 0.3148], ["S", "2i", 0.2584, 0.2772, 0.3207]], "relaxed_in": "r²SCAN+rVV10", "starting_structure": "a measured one from the Crystallography Open Database"}, "ground_state": {"method": "r²SCAN+rVV10", "program": "our DFT code", "energy_above_hull_meV_per_atom": 163, "magnetic_order": "none"}, "notes_on_the_results": {"notes": ["The remaining notes are on the crystal's structure and ground state.", "Its volume ends 5% smaller than in the measured structure from which it began. The calculation leaves out thermal and zero-point expansion."]}, "run_times": {"this_property": ["Our DFT code, r²SCAN+rVV10 single point with Bader charges (43 atoms, 100 k-points): 23 s on 16 vCPUs (AMD EPYC)."]}}